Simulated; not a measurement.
{"formula": "Na2LiSrBr5", "space_group": "Cmc2_1", "property": "band gap", "method": {"name": "HSE06, without phonons or spin–orbit coupling, but for the values that name the coupling", "program": "dft"}, "notes": ["The change that spin–orbit coupling makes to the gap is from HSE06 made self-consistent with it."], "caution": "The crystal's structure or ground state is in some doubt; see the notes after the results.", "structure": {"cell": {"a": 4.239, "b": 19.241, "c": 12.911}, "sites": [["Na", "4a", 0, 0.0721, 0], ["Na", "4a", 0, 0.1064, 0.323], ["Li", "4a", 0, 0.4362, 0.227], ["Sr", "4a", 0, 0.2105, 0.6155], ["Br", "4a", 0, 0.0509, 0.6288], ["Br", "4a", 0, 0.3085, 0.2784], ["Br", "4a", 0, 0.3049, 0.952], ["Br", "4a", 0, 0.367, 0.6405], ["Br", "4a", 0, 0.5019, 0.3865]], "relaxed_in": "r²SCAN+rVV10", "starting_structure": "a calculated one from the Alexandria database"}, "values": {"band_gap_eV": 5.07, "gap_type": "direct", "valence_top_at": "Γ", "conduction_bottom_at": "Γ", "least_direct_gap_eV": 5.07, "band_gap_with_spin_orbit_eV": 4.95, "least_direct_gap_with_spin_orbit_eV": 4.95}, "ground_state": {"method": "r²SCAN+rVV10", "program": "dft", "energy_above_hull_meV_per_atom": 77, "band_gap_eV": 4.5, "magnetic_order": "none"}, "notes_on_the_results": {"notes": ["The remaining notes are on the crystal's structure and ground state.", "The crystal's relaxation moved far from the starting structure."], "on_the_method": {"known_error": "In our tests on ten ionic halides to which it gave 4 to 6 eV, HSE06 was 1.1 to 2.6 eV narrower than the measured band gap."}}, "run_times": {"this_property": ["HSE06 single point with band energies (18 atoms, 10 k-points, bands at 4 k-points): 37 s on 16 vCPUs (Intel Xeon).", "r²SCAN+SOC single point with band energies (18 atoms, 10 k-points, with a search for the band edges over many further k-points): 15 s on 16 vCPUs (Intel Xeon).", "HSE06+SOC single point (18 atoms, 10 k-points): 2.8 min on 16 vCPUs (Intel Xeon).", "r²SCAN single point, 2 runs (18 atoms): 20 s (20 k-points) and 48 s (80 k-points) on 4 vCPUs (Intel Xeon).", "r²SCAN single point with band energies (18 atoms, 20 k-points, bands at 48 k-points): 36 s on 16 vCPUs (Intel Xeon).", "r²SCAN single point with band energies (18 atoms, 20 k-points, bands at 5 k-points): 31 s on 4 vCPUs (Intel Xeon).", "Together these used 75 vCPU-minutes."]}}